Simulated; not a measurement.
{"formula": "Ca6VO8", "space_group": "I4/mmm", "property": "dielectric response", "method": {"name": "PBEsol+U (U = 2.4 eV on V) perturbation theory, at 0 K, in its magnetic order and averaged over that order's domains", "program": "dft", "known_error": "In our tests of PBEsol on magnetic insulators, nearly all with a U, the electronic permittivity was typically 17% above the measured one (17 crystals, whose mean errors ran from 5 to 40%), and the static one typically 15% off, mostly too high, and at worst by about 43% (19, many measured at room temperature)."}, "notes": ["The indices and the reflectance, at normal incidence, hold well below the gap and above the vibrations, and the polarisability is by Clausius and Mossotti's relation. A single permittivity is a mean over directions, and the single index and the reflectance follow from the mean electronic permittivity. The principal indices are listed lowest first, and the birefringence is their spread.", "Tensors have x along a and y in the plane of a and b, and a Born tensor is that of the atom at its site's listed position, with a row for each direction of the field. An element's sites are numbered in the structure's order.", "The listed frequencies are harmonic, at Γ and transverse, with each degenerate set given once, and a negative one is imaginary. Stability away from Γ wasn't calculated.", "The remaining notes are on the crystal's structure and ground state.", "r²SCAN+U can choose the wrong magnetic order, or give one to a crystal that really has none.", "A U can give moments to a compound with one d electron that really has none, as it does the metal SrVO₃, and VO₂, whose ions really pair.", "With a U, an order of the d orbitals can distort a crystal far more than it really does."], "caution": "Some of these results are doubtful; see the notes after them.", "values": {"static_permittivity": null, "electronic_permittivity": 3.99, "ionic_permittivity": null, "refractive_index": 2.0, "principal_refractive_indices": [1.989, 2.0, 2.0], "birefringence": 0.011, "reflectance_below_the_gap": 0.111, "electronic_polarisability_Å3_per_formula_unit": 24.3, "static_permittivity_tensor": null, "electronic_permittivity_tensor": [[4.0, 0, 0], [0, 4.0, 0], [0, 0, 3.96]], "born_charges_e": [{"site": "Ca1", "mean": 2.39, "tensor": [[1.43, 0, 0], [0, 3.29, 0], [0, 0, 2.44]]}, {"site": "Ca2", "mean": 2.37, "tensor": [[2.41, -0.02, 0.65], [-0.02, 2.41, 0.65], [0.62, 0.62, 2.3]]}, {"site": "V", "mean": 4.24, "tensor": [[4.42, 0, 0], [0, 4.42, 0], [0, 0, 3.87]]}, {"site": "O1", "mean": -2.3, "tensor": [[-2.31, 0, 0], [0, -2.31, 0], [0, 0, -2.29]]}, {"site": "O2", "mean": -2.29, "tensor": [[-2.05, 0, 0], [0, -2.05, 0], [0, 0, -2.77]]}, {"site": "O3", "mean": -2.33, "tensor": [[-2.51, -0.44, 0], [-0.44, -2.51, 0], [0, 0, -1.95]]}], "infrared_active_frequencies_cm-1": [128, 189, 193, 200, 249, 249, 300, 301, 338, 339, 353, 398, 417, 435, 440], "permittivity_that_each_adds": null, "other_optical_frequencies_cm-1": [-309, 132, 191, 210, 215, 319, 322, 340, 361, 362, 371, 403, 495, 507, 566], "highest_polar_longitudinal_frequency_cm-1": 599}, "structure": {"cell": {"a": 6.633, "c": 9.419}, "sites": [["Ca", "4c", 0, 0.5, 0], ["Ca", "8f", 0.25, 0.25, 0.25], ["V", "2a", 0, 0, 0], ["O", "4d", 0, 0.5, 0.25], ["O", "4e", 0, 0, 0.2148], ["O", "8h", 0.2104, 0.2104, 0]], "relaxed_in": "r²SCAN+U (U = 1 eV on V)", "starting_structure": "a calculated one from the Alexandria database"}, "ground_state": {"method": "r²SCAN+U", "program": "dft", "energy_above_hull_meV_per_atom": 27, "magnetic_order": "ferromagnetic", "kind_of_order_is_decided_in_this_method": false}, "notes_on_the_results": {"notes": ["Perturbation theory here doesn't take r²SCAN+U with spin, so the crystal was relaxed again in PBEsol+U, with a U of 2.4 eV on V. These results are for that crystal, and the structure that is given is the one from which it began. The new cell is 1.6% smaller, and its gap on the k-mesh is 1.03 eV.", "The static permittivity is too unsure to count as a result. A vibration at Γ is imaginary, at 309i cm⁻¹, so in PBEsol+U the crystal would distort, unless zero-point motion or heat holds it. The ions' response holds only at a minimum. Moving the atoms along the vibration at 309i cm⁻¹ would lower the space group to Fmmm. As calculated, the static permittivity would be 15.7 in the plane of a and b and 14.3 along c, with a mean of 15.2.", "The lowest optical vibration's kinetic energy is 100% O, and the highest one's 100% O.", "By site, the lowest vibration's kinetic energy is 100% O3.", "With so narrow a gap the electronic permittivity can be far off.", "Whether it has a gap depends on its magnetic state, since it is a metal in at least one other that was tried.", "The structure's symmetry forbids piezoelectricity.", "The remaining notes are on the crystal's structure and ground state.", "The crystal's structure is within 0.1 Å of space group Fm-3m.", "The crystal's relaxation began in space group Fm-3m with 15 atoms in the primitive cell, and didn't keep that symmetry.", "The magnetic order is undecided, since the lowest states are too close to rank with confidence.", "The gap depends on the order: in r²SCAN+U and on the same k-points, another state, with opposed spins and no net moment, has a gap that is 0.16 eV wider."]}, "run_times": {"this_property": ["PBEsol+U single point, 4 runs (15 atoms, spin-polarised): from 7 s (3×3×3 k-mesh, light settings) to 24 s (48 k-points) on 4 vCPUs (AMD EPYC), summing to 64 s.", "PBEsol+U search for the lowest filling of the orbitals, 2 runs (15 atoms, 16 k-points, spin-polarised, light settings): 9 to 86 s each on 4 vCPUs (AMD EPYC).", "PBEsol+U relaxation (15 atoms, 48 k-points, spin-polarised, 7 steps): 97 s on 4 vCPUs (AMD EPYC).", "PBEsol+U relaxation (15 atoms, 200 k-points, spin-polarised, 2 steps): 27 s on 16 vCPUs (AMD EPYC).", "PBEsol+U single point with band energies, 2 runs (15 atoms, 200 k-points, spin-polarised): 9 s (bands at 76 k-points) and 10 s (bands at 23 k-points) on 16 vCPUs (AMD EPYC).", "PBEsol+U single point with band energies (15 atoms, 200 k-points, bands at 19 k-points, spin-polarised): 63 s on 4 vCPUs (AMD EPYC).", "PBEsol+U DFPT Γ-point phonons, permittivity and Born charges with their ground state (15 atoms, 5×5×5 k-mesh, 6×6×6 k-mesh for the field's response in a reduced basis, spin-polarised): 3.7 min on 16 vCPUs (AMD EPYC).", "Together these used 93 vCPU-minutes."]}}